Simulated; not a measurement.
{"formula": "Sr2MgBiSb", "space_group": "Cmc2_1", "property": "piezoelectric response", "method": {"name": "r²SCAN+rVV10, from the Berry phases and stresses of strained cells, the Born charges and the vibrations at Γ, at 0 K, with the response to a field in r²SCAN", "program": "dft", "known_error": "In our tests of r²SCAN on three crystals like wurtzite, d₃₃ was 2 to 20% from the measured one, and a soft crystal's coefficients, or those whose electrons' and atoms' parts largely cancel, can be much further off."}, "notes": ["The coefficients are the independent ones of one domain, in Voigt's notation, with x along a and y in the plane of a and b. e is for a held strain, and d for a free crystal. Both change sign in the inverted crystal.", "The values leave out spin–orbit coupling.", "The remaining notes are on the crystal's structure and ground state.", "Without spin–orbit coupling, the gap in r²SCAN+rVV10 of a compound of Pb, Bi or Po can be far wider than the real one, as it is in PbTe and Bi₂Te₃.", "With spin–orbit coupling a gap in r²SCAN+rVV10 is usually too narrow, so it needn't be nearer the real one than the gap without."], "structure": {"cell": {"a": 4.802, "b": 17.878, "c": 8.069}, "sites": [["Sr", "4a", 0, 0.0297, 0], ["Sr", "4a", 0, 0.2056, 0.3367], ["Mg", "4a", 0, 0.4046, 0.1571], ["Bi", "4a", 0, 0.4336, 0.7879], ["Sb", "4a", 0, 0.1708, 0.7431]], "relaxed_in": "r²SCAN+rVV10", "starting_structure": "a calculated one from the Open Quantum Materials Database"}, "values": {"largest_longitudinal_e_C_per_m2": 0.46, "largest_longitudinal_d_pC_per_N": 20.9, "largest_shear_d_pC_per_N": 30.7, "size_of_hydrostatic_d_pC_per_N": 5.5, "largest_longitudinal_g_mV_m_per_N": 141, "largest_thickness_coupling_k2_percent": 4.0, "largest_shear_thickness_coupling_k2_percent": 8.5, "largest_clamped_film_e31f_C_per_m2": 0.68, "largest_harvesting_figure_GPa": 3.3, "e_C_per_m2": {"e15": -0.01, "e24": -0.24, "e31": 0.09, "e32": -0.42, "e33": 0.46}, "d_pC_per_N": {"d15": -0.3, "d24": -14.4, "d31": -0.4, "d32": -15.0, "d33": 20.9}, "elastic_constants_GPa": {"C11": 78.1, "C12": 25.4, "C13": 24.1, "C22": 57.7, "C23": 21.9, "C33": 38.1, "C44": 16.3, "C55": 28.0, "C66": 30.6}}, "ground_state": {"method": "r²SCAN+rVV10", "program": "dft", "energy_above_hull_meV_per_atom": 1, "magnetic_order": "none"}, "notes_on_the_results": {"notes": ["The longitudinal e is largest in size along c, at +0.46 C/m². Of that, +0.10 comes from the electrons with the atoms held, and +0.36 from the atoms' shifts, to which the vibration at 119 cm⁻¹ (74% Sr and 23% Sb, by kinetic energy) gives +0.23.", "A plate's most nearly longitudinal thickness vibration has a coupling k² of up to 4.0%, with the plate's normal along c. Along it, the static permittivity with the cell held is 15.0, and the stiffness against stretching is 38 GPa. A shear thickness vibration's k² is up to 8.5%, with the normal along (x, y, z) = (0.00, 0.50, 0.87). Its motion is along (x, y, z) = (0.00, 0.77, −0.64), with an e of 0.40 C/m² in size and a stiffness at zero field of 12.9 GPa. The static permittivity along that normal is 15.0.", "In a film that its substrate holds in the plane, the transverse coefficient e₃₁,f, which is the charge on its faces for a stretch in the plane, is up to 0.68 C/m² in size, with the film's normal along c. With that normal, e₃₁,f is −0.68 C/m² for a stretch along (x, y, z) = (0.00, 1.00, 0.00), against −0.20 for one across that. Of the −0.68, −0.04 comes from the electrons with the atoms held, and −0.64 from the atoms' shifts. The harvesting figure e₃₁,f²/ε is up to 3.3 GPa, with the normal along c, where the film's relative permittivity is 15.6.", "In size, the largest longitudinal d is 20.9 pC/N, along c. The largest voltage coefficient g of a plate with electrodes on its faces, which is d over the free crystal's permittivity, both along its normal, is 141 mV m/N, along c. The largest shear coefficient of any cut is 30.7 pC/N in size, with the field along (x, y, z) = (0.00, 0.53, 0.85), and the shear in a plane that contains the field. The hydrostatic coefficient, which is the polarisation that an equal pressure on all sides gives, is 5.5 pC/N in size. For a field along the polar axis, in whichever sense gives the larger result, the least of the three principal strain coefficients is −15.0 pC/N."]}, "run_times": {"this_property": ["r²SCAN+rVV10 finite-difference Γ-point phonons with their ground state (10 atoms, 80 k-points): 92 s on 16 vCPUs (AMD EPYC).", "r²SCAN DFPT permittivity and Born charges with their ground state (10 atoms, 80 k-points, further k-points of its own for the field's response): 59 s on 16 vCPUs (AMD EPYC).", "r²SCAN+rVV10 single point with Berry-phase polarisation, 7 runs (10 atoms, 196 k-points): 12 to 21 s each on 16 vCPUs (AMD EPYC), summing to 1.9 min.", "Together these used 71 vCPU-minutes."]}}